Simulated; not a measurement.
{"formula": "AuAlS2", "space_group": "C2", "property": "electric field gradients and quadrupole couplings", "method": {"name": "r²SCAN", "program": "dft", "known_error": "These runs use's own PAW data, which differ from the ground state's."}, "notes": ["The gradients are for atoms at rest. Vzz is the tensor's principal value of largest size. A coupling is the size of eQVzz/h, for the isotope's tabulated quadrupole moment Q (Stone, IAEA, INDC(NDS)-0833, 2021). A site's number counts its element's sites in the structure's order.", "Spin–orbit coupling is left out, which can move the gradients at and beside Au. In our tests it moved some heavy elements' by next to nothing, and Bi's in Bi₂Se₃ by over half.", "The remaining notes are on the crystal's structure and ground state.", "The gap in r²SCAN is typically 20 to 30% too narrow, by our tests.", "With spin–orbit coupling a gap in r²SCAN is usually too narrow, so it needn't be nearer the real one than the gap without."], "caution": "Some of these results are doubtful; see the notes after them.", "values": {"sites": {"Au": {"Vzz_1e21_V_per_m2": -47.1, "asymmetry": 0.41, "Vzz_axis": "towards a neighbouring S", "isotope": "197Au", "quadrupole_coupling_size_MHz": 623, "highest_NQR_line_MHz": 320}, "Al1": {"Vzz_1e21_V_per_m2": 0.6, "asymmetry": 0.93, "isotope": "27Al", "quadrupole_coupling_size_MHz": 2.13, "highest_NQR_line_MHz": 0.571}, "Al2": {"Vzz_1e21_V_per_m2": 1.79, "asymmetry": 0.14, "isotope": "27Al", "quadrupole_coupling_size_MHz": 6.35, "highest_NQR_line_MHz": 1.9}, "S1": {"Vzz_1e21_V_per_m2": -6.77, "asymmetry": 0.82, "isotope": "33S", "quadrupole_coupling_size_MHz": 11.4, "highest_NQR_line_MHz": 6.29}, "S2": {"Vzz_1e21_V_per_m2": -9.62, "asymmetry": 0.38, "isotope": "33S", "quadrupole_coupling_size_MHz": 16.1, "highest_NQR_line_MHz": 8.26}}}, "structure": {"cell": {"a": 8.61, "b": 9.415, "c": 6.199, "beta": 134.19}, "sites": [["Au", "4c", 0.2343, 0, 0.2438], ["Al", "2a", 0, 0.4849, 0], ["Al", "2b", 0, 0.2445, 0.5], ["S", "4c", 0.2, 0.3414, 0.9742], ["S", "4c", 0.2231, 0.6319, 0.4034]], "relaxed_in": "r²SCAN", "starting_structure": "a calculated one from the Alexandria database"}, "ground_state": {"method": "r²SCAN", "program": "dft", "energy_above_hull_meV_per_atom": 76, "magnetic_order": "none"}, "notes_on_the_results": {"notes": ["By Löwdin's projections in the DFT code, Au's d orbitals hold 9.68 electrons, and dxy + dx²−y² − (dxz + dyz)/2 − dz² is +0.21, with z along the axis of Vzz. These counts move charge from anions to cations, so they compare only between sites with like neighbours, and to about 0.03 electron. A positive imbalance makes Vzz more positive, but uneven p orbitals, which aren't counted, often outweigh it.", "The gradient at Au is less sure than the known error says. Those of linear gold(I) were 11 to 38% too small, and those of square-planar gold(III) up to 1.9 mm/s off, most of all where the measured one is near zero.", "Where the asymmetry is near 1, Vzz's sign and axis say little.", "The remaining notes are on the crystal's structure and ground state.", "The crystal lies 76 meV per atom above another structure of this formula, one from OQMD in space group R-3m."]}, "run_times": {"this_property": ["r²SCAN single point with electric field gradients (8 atoms, 6×6×6 k-mesh): 38 s on 4 vCPUs (Intel Xeon).", "r²SCAN single point (8 atoms, 6×6×6 k-mesh): 10 s on 4 vCPUs (AMD EPYC).", "Together these used 3.2 vCPU-minutes."]}}